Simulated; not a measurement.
{"formula": "Sr2CaAl2P4", "space_group": "C2/m", "property": "relaxed structure and formation energy", "method": {"name": "r²SCAN", "program": "dft", "known_error": "On compounds other than oxides and halides in our tests, it missed measured formation enthalpies by 0.06 eV per atom and volumes by 1.6% on average. Its competing phases and elements may have used any of our builds. Put on one zero, their energies agreed within 0.13 meV per atom in nine of ten, but about one magnetic run in fifty ended in another state."}, "notes": ["A learned potential took the relaxation's first steps, and DFT finished it. No distortion of lower symmetry was looked for, except any that an order of spins or orbitals brings, so the crystal may be unstable against one.", "The hull is built from a list of measured and predicted phases of these elements, in the same method. Most of those were relaxed by a learned potential and then loosely by DFT, which in a few left the potential's cell as it was.", "A label such as P1 counts that element's sites, in the structure's order.", "The formation energy is relative to fcc Sr (ferromagnetic in r²SCAN, unlike the real metal; the moments lower that metal by about 8 meV per Sr atom), fcc Ca, fcc Al and black P (measured enthalpies usually start from red P or else from white P, which lies higher).", "Our list of phases has no other structure of this formula, so none was compared."], "structure": {"cell": {"a": 15.344, "b": 3.957, "c": 7.379, "beta": 110.17}, "sites": [["Sr", "4i", 0.1214, 0, 0.5407], ["Ca", "2a", 0, 0, 0], ["Al", "4i", 0.3286, 0, 0.0207], ["P", "4i", 0.2135, 0, 0.1871], ["P", "4i", 0.4729, 0, 0.2561]], "relaxed_in": "r²SCAN", "before_relaxation": {"source": "a calculated one from the Alexandria database", "space_group": "C2/m", "cell": {"a": 15.367, "b": 3.973, "c": 7.366, "beta": 109.79}, "sites": [["Sr", "4i", 0.1222, 0, 0.5418], ["Ca", "2a", 0, 0, 0], ["Al", "4i", 0.3289, 0, 0.0202], ["P", "4i", 0.2132, 0, 0.1888], ["P", "4i", 0.473, 0, 0.2584]]}}, "values": {"formation_energy_eV_per_atom": -1.144, "energy_above_hull_meV_per_atom": 49, "cohesive_energy_eV_per_atom": 4.08, "band_gap_eV": 0.71, "gap_is_direct": false, "least_direct_gap_eV": 0.81, "density_g_per_cm3": 3.1, "volume_Å3_per_atom": 23.36, "magnetic_order": "none", "dimensions_of_bonding": 3, "is_polar": false, "nearest_neighbours_Å": {"Al–P": 2.29, "Ca–P": 2.86, "Sr–P": 3.12}, "neighbours": {"Sr": "7 P at 3.12 to 3.37 Å", "Ca": "6 P (4 at 2.86 and 2 at 3.09 Å) [CaP₆ octahedron, angles 86 to 94°]", "Al": "4 P (1 at 2.29, 2 at 2.45 and 1 at 2.47 Å) [AlP₄ tetrahedron, angles 103 to 117°]", "P1": "3 Al (2 at 2.45 and 1 at 2.47 Å), 1 Ca at 3.09 Å and 3 Sr (2 at 3.29 and 1 at 3.37 Å)", "P2": "1 Al at 2.29 Å, 2 Ca at 2.86 Å and 4 Sr (2 at 3.12 and 2 at 3.20 Å)"}, "shortest_distances_of_other_pairs_Å": {"Al–Al": 3.05, "Ca–Al": 3.34, "Sr–Sr": 3.56, "Sr–Al": 3.64, "Sr–Ca": 3.78, "Ca–Ca": 3.96}, "lowest_mixture_of_other_formulas": [{"formula": "Sr3Al2P4", "space_group": "C2/c", "share_of_atoms": 0.667, "formation_energy_eV_per_atom": -1.191, "structure_is_from": "the Materials Project"}, {"formula": "Ca3Al2P4", "space_group": "C2/c", "share_of_atoms": 0.333, "formation_energy_eV_per_atom": -1.194, "structure_is_from": "the Materials Project"}], "energy_above_that_mixture_meV_per_atom": 49}, "notes_on_the_results": {"notes": ["Through its 7 P, Sr shares faces with 3 Sr and 1 Ca, edges with 4 Sr, 1 Ca and 3 Al, and corners with 6 Ca and 7 Al. Through its 6 P, Ca shares faces with 2 Sr, edges with 2 Sr, 2 Ca and 4 Al, and corners with 12 Sr and 2 Al. Through its 4 P, Al shares edges with 3 Sr, 2 Ca and 2 Al, and corners with 7 Sr, 1 Ca and 2 Al (Al–P–Al 108°).", "No moments survive from a start with parallel spins.", "The band gap is indirect, from a point near k = (1, 0.13, 0) to the zone-boundary point k = (1, 0, 0). At their nearest, the two edges' k-points lie 0.21 Å⁻¹ apart. The least direct gap lies at the zone-boundary point k = (1, 0, 0). Here k is in the reciprocal axes of the conventional cell.", "At its size, the gap in r²SCAN is typically 20 to 40% too narrow, by our tests, and can be under half the real one."]}, "run_times": {"relaxation_and_ground_state": ["The learned potential PET-MAD, first guess at the structure, which DFT may not use (9 atoms): 15 s on 4 vCPUs (AMD EPYC).", "r²SCAN single point, 2 runs (9 atoms): 12 s (48 k-points, spin-polarised) and 14 s (200 k-points) on 4 vCPUs (AMD EPYC).", "r²SCAN relaxation (9 atoms, 96 k-points, 5 steps): 10 s on 16 vCPUs (AMD EPYC).", "r²SCAN single point with band energies (9 atoms, 135 k-points, bands at 196 k-points): 10 s on 16 vCPUs (AMD EPYC).", "r²SCAN single point with band energies, 2 runs (9 atoms, 135 k-points): 13 s (bands at 37 k-points) and 15 s (bands at 32 k-points) on 4 vCPUs (AMD EPYC).", "Together these used 9.9 vCPU-minutes."]}}